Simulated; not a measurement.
{"fragment": "Mo(HBr)N", "formula": "MoHNBr", "face": "β-Mo₂N(001)", "about": "Part of a network of reactions for the thermal atomic layer deposition of Mo2N on itself. The slab was cut from the crystal at rev-vdW-DF2's lattice (a = 4.244, c = 7.987 Å), and is 10.3 Å thick, with its lowest 67% of atoms held and Mo and N outermost. In rev-vdW-DF2 it had the lowest surface energy of 12 endings with the film's own formula, of 8 low-index faces that aren't polar, each in its smallest cell. In rev-vdW-DF2's tests of this slab with Cl, CO and an adatom, a finer k-mesh than the energies' moved an energy of adsorption by up to 0.03 eV (1.3%), a wider cell (where the site was the same) by 0.01 eV (0.4%), and more held layers by 0.01 eV (0.6%), where the percentages are of those energies' mean size. In rev-vdW-DF2 3.5% of the bulk crystal's phonon modes are imaginary, down to 125i cm⁻¹, so it may distort, though this slab didn't. By that functional's static energies this ending would take up more N wherever the film is stable, so a lone fragment here binds to a face that would probably be partly covered. Vibrations are taken on a rigid slab, so by the reduced mass the stretch of a bond to one of its N, other than H's, can be a quarter or more too low. The film is taken to be this form of the crystal, though it may grow in another, or be amorphous.", "method": "Plane-wave PAW DFT. rev-vdW-DF2 made the structures and vibrations, from starts that learned potentials proposed, and r²SCAN+rVV10, optB88-vdW and RPBE are single points on those structures. optB88-vdW is close kin to rev-vdW-DF2, so their agreement shows little, and RPBE has no dispersion, so it binds large fragments too weakly. A star marks what is adsorbed. Each fragment is alone in its cell on a clean face, where a film that grows is crowded and rough. Energies are electronic, with no zero-point energy unless they say so. The slab is Mo72N36, with its lowest 72 atoms held, in a cell of 1.08 nm² by 27.5 Å, with a dipole correction. Its k-mesh is 2×2 shifted for structures and 3×3 shifted for energies, which are extrapolated from a Gaussian smearing of 0.2 eV. Each energy had a search for lower electronic states. rev-vdW-DF2's also tested for a magnet, and the other methods have spin only where it found one. Free molecules and solids were relaxed in rev-vdW-DF2 too, in cells and meshes of their own, and each method has one cutoff for them and the slab. Atoms count as bonded within 1.22 times the sum of their covalent radii plus 0.1 Å, and hollows of different stacking aren't told apart. Wavenumbers are with the slab held still, so by the reduced mass the stretch of a bond to one of its atoms is too low, by up to about half where that atom is much the lighter.", "search": "The learned potential PET-MAD relaxed 112 starts, which were made by docking it at random sites. It then tried 64 changes to the lowest. Another learned potential relaxed 144 more starts. DFT relaxed 5 of the proposed structures.", "known_errors": ["Against 9 binding energies of H, O and small molecules on Ru, Rh and Ir, derived from measurements, the mean absolute error was 0.33 eV (29% of the mean size) in rev-vdW-DF2, 0.49 (43%) in r²SCAN+rVV10, 0.33 (29%) in optB88-vdW and 0.29 (25%) in RPBE. In rev-vdW-DF2, all of them were too strong. RPBE's error is mostly that of NH₃ and two alkanes, which it binds too weakly or not at all. In rev-vdW-DF2, 7 differences between them of over 0.2 eV (0.61 on average) were 25% off, and 100% had the right sign. So rev-vdW-DF2 missed our pass mark (0.2 eV and 25%, with differences under 50% off and 85% right in sign). Trends between faces are barely tested. No measured case had a halogen, a precursor or a large ligand, or was on Mo or a compound.", "In all 26 whole reactions that were checked against tabulated enthalpies (of metal halides, carbonyls and RuO₄), all four methods put the way from the gaseous precursor to the film too far uphill, by a mean 1.6 to 1.9 eV a molecule (47% to 57% of the mean size). Their spread doesn't show this error, and how it's shared among the steps is unknown.", "A random 75 early fragments were searched again, about three times as hard and from another seed. In rev-vdW-DF2 that found a state over 0.1 eV lower (3% of a mean formation energy) in 6 of them, by at most 0.8 eV. The larger ones among them had had about 50 to 65 starts on PET-MAD, where later ones have 112."], "first_starts_that_became_something_else_on_PET-MAD": {"MoNBr* + H*": 76, "MoHNBr*": 12, "Mo(NH)Br*": 4}, "formation_energy_eV": {"reaction": "Mo(solid) + HBr(g) + NH3(g) → Mo(HBr)N* + 1.5 H2(g)", "rev-vdW-DF2": 0.55, "r²SCAN+rVV10": 0.61, "optB88-vdW": 0.39, "RPBE": 1.38, "range": "0.99 eV, 135% of their mean size (0.22 eV without RPBE)", "signs": "agree"}, "in_rev-vdW-DF2": {"bonded": "Mo to 4 Mo; N to 2 Mo", "bonds_to_the_slab_Å": {"Mo1–Mo(s)": [2.43, 2.52, 3.03, 3.1], "N4–Mo(s)": [2.08, 2.12]}, "own_bonds_Å": {"Mo1–Br2": 2.63, "Br2–H3": 1.48, "Mo1–N4": 1.83}, "bader_charge_e": -0.5, "bader_charges_e": {"Mo1": 0.72, "Br2": -0.15, "H3": 0.09, "N4": -1.16}, "work_function_eV": {"clean": 4.15, "with_it": 3.65}, "d_band_centre_of_the_bonded_atoms_when_clean_eV": -0.3, "largest_move_of_a_slab_atom_Å": 0.21, "wavenumbers_cm-1": "25 31 90 154 171 212 269 324 436 481 732 2045", "poses_and_their_eV_above_it_on_the_structures_mesh": [["Mo to 4 Mo; N to 2 Mo", 0.0], ["Mo to 4 Mo; N to 1 Mo", 0.15]], "structure_Å": "Mo1 0.00 0.00 1.44; Br2 1.54 0.96 3.35; H3 1.48 0.06 4.53; N4 -1.82 -0.02 1.34; Mo(s) 0.76 1.50 -0.31; Mo(s) -2.22 -1.42 -0.20; Mo(s) 0.73 -1.73 -0.23; Mo(s) -2.16 1.35 -0.19"}, "run_times": ["a search for a fragment's poses with the learned potential PET-MAD (112 atoms): 988 s on 16 vCPUs (Intel Xeon).", "relaxations with a learned potential, and not DFT (112 atoms): 19 s on one shared H100.", "rev-vdW-DF2 relaxation of a slab, 6 runs (108 to 112 atoms): 56 to 625 s each on 16 vCPUs (AMD EPYC, Intel Xeon).", "rev-vdW-DF2 single point on a slab, with a search for lower electronic states, 3 runs (108 to 112 atoms): 31 to 1,487 s each on 16 vCPUs (AMD EPYC, Intel Xeon).", "r²SCAN+rVV10 single point on a slab, with a search for lower electronic states, 2 runs (108 to 112 atoms): 227 to 746 s each on 16 vCPUs (AMD EPYC, Intel Xeon).", "optB88-vdW single point on a slab, with a search for lower electronic states, 2 runs (108 to 112 atoms): 78 to 95 s each on 16 vCPUs (AMD EPYC, Intel Xeon).", "RPBE single point on a slab, with a search for lower electronic states, 2 runs (108 to 112 atoms): 61 to 122 s each on 16 vCPUs (Intel Xeon).", "rev-vdW-DF2 force constants of an adsorbate by finite differences in the DFT code (112 atoms): 643 s on 16 vCPUs (AMD EPYC)."]}